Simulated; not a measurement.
{"formula": "RbBiZnS3", "space_group": "P2_1/m", "property": "effective masses", "method": {"name": "r²SCAN+rVV10 without spin–orbit coupling or phonons, as the bare bands' conductivity masses, averaged over each edge's carriers at 300 K", "program": "The DFT code and BoltzTraP2 26.3.1", "known_error": "Without spin–orbit coupling, masses in compounds of Tl, Pb, Bi, Po or At can be far off, and in our tests on two lead chalcogenides were about four times the measured ones or more."}, "notes": ["A carrier's mass is the harmonic mean over directions.", "The distance to the next band is the least at one k-point, among the states within 0.1 eV of the edge.", "Spin–orbit coupling on its heavy atoms can change the masses markedly.", "Coordinates of k are in the reciprocal axes of the conventional cell.", "The remaining notes are on the crystal's structure and ground state.", "Without spin–orbit coupling, the gap in r²SCAN+rVV10 of a compound of Pb, Bi or Po can be far wider than the real one, as it is in PbTe and Bi₂Te₃.", "With spin–orbit coupling a gap in r²SCAN+rVV10 is usually too narrow, so it needn't be nearer the real one than the gap without."], "structure": {"cell": {"a": 9.222, "b": 4.018, "c": 9.409, "beta": 105.1}, "sites": [["Rb", "2e", 0.1822, 0.25, 0.2271], ["Bi", "2e", 0.6572, 0.25, 0.1397], ["Zn", "2e", 0.0871, 0.25, 0.6056], ["S", "2e", 0.1316, 0.25, 0.8596], ["S", "2e", 0.5624, 0.25, 0.8531], ["S", "2e", 0.8244, 0.25, 0.4817]], "relaxed_in": "r²SCAN+rVV10", "starting_structure": "a calculated one from the Alexandria database"}, "values": {"electron_mass_mₑ": 0.71, "electron_masses_by_direction_mₑ": {"along b": 0.47, "at 2° from [101]": 0.49, "at 3° from [10−1]": 9.3}, "electron_density_of_states_mass_mₑ": 1.1, "effective_density_of_conduction_states_at_300_K_per_cm3": 2.9e+19, "conduction_bottom_at": "zone-boundary point k = (0.5, 0, −0.5)", "distance_to_the_next_conduction_band_eV": 0.58, "hole_mass_mₑ": 1.7, "hole_masses_by_direction_mₑ": {"along b": 0.8, "at 7° from [101]": 2.1, "at 5° from [10−1]": 17}, "hole_density_of_states_mass_mₑ": 6.5, "effective_density_of_valence_states_at_300_K_per_cm3": 4.2e+20, "valence_top_at": "near k = (0, 0.17, 0.5)", "distance_to_the_next_valence_band_eV": 0.06}, "ground_state": {"method": "r²SCAN+rVV10", "program": "dft", "energy_above_hull_meV_per_atom": 37, "magnetic_order": "none"}, "run_times": {"this_property": ["r²SCAN+rVV10 single point with band energies, 6 runs (12 atoms, 24 k-points): from 11 s (bands at 83 k-points) to 31 s (bands at 320 k-points) on 16 vCPUs (Intel Xeon), summing to 2.0 min.", "r²SCAN+rVV10 single point with band energies (12 atoms, 24 k-points, bands at 1 k-point): 9 s on 4 vCPUs (Intel Xeon).", "BoltzTraP2, band interpolation and Boltzmann transport (12 atoms, 5 bands, 621 irreducible k-points): 17 s on 4 vCPUs (AMD EPYC).", "Together these used 33 vCPU-minutes."]}}